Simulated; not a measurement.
{"formula": "MnIn2AlS6", "space_group": "C2/c", "property": "magnetic ground state among collinear orders", "method": {"name": "r²SCAN", "program": "dft", "known_error": "On insulators without a U in our tests, it told rightly whether a magnet has a net moment or is an antiferromagnet in 124 of 135, missed measured ordered moments by 0.4 μB on average, and gave an order to 9 of 22 that really have none. Its competing phases and elements may have used any of our builds. Put on one zero, their energies agreed within 0.13 meV per atom in nine of ten, but about one magnetic run in fifty ended in another state."}, "notes": ["The moments are spins alone, and a site's is that within a sphere whose radius is about 0.4 of its atom's shortest bond.", "A label such as S1 counts that element's sites, in the structure's order."], "caution": "Some of these results are doubtful; see the notes after them.", "structure": {"cell": {"a": 11.94, "b": 10.813, "c": 6.6, "beta": 95.35}, "sites": [["Mn", "4e", 0, 0.0855, 0.25], ["In", "8f", 0.1824, 0.4018, 0.2855], ["Al", "4e", 0, 0.7521, 0.25], ["S", "8f", 0.108, 0.0823, 0.6238], ["S", "8f", 0.1115, 0.2256, 0.0811], ["S", "8f", 0.1297, 0.3946, 0.6373]], "relaxed_in": "r²SCAN", "starting_structure": "a calculated one from the Alexandria database"}, "values": {"magnetic_order": "antiferromagnetic", "kind_of_order_is_decided_in_this_method": true, "net_moment_μB_per_formula_unit": 0.0, "site_moments_μB": {"Mn": [3.69, -3.69], "S1": [0.07, -0.07, 0.0], "S2": [0.05, -0.05]}, "list_of_orders": [{"order": "the ground state's order (spins opposed in half of the Mn–Mn pairs at 3.79 Å and all at 7.45 Å)", "energy_meV_per_magnetic_atom": -3.6}, {"order": "spins opposed in all of the Mn–Mn pairs at 3.79 Å and none at 7.45 Å", "energy_meV_per_magnetic_atom": -2.4}, {"order": "spins opposed in all of the Mn–Mn pairs at 3.79 Å and half at 7.45 Å", "energy_meV_per_magnetic_atom": -1.9}, {"order": "spins opposed in all of the Mn–Mn pairs at 3.79 Å and all at 7.45 Å", "energy_meV_per_magnetic_atom": -1.4}, {"order": "parallel spins", "energy_meV_per_magnetic_atom": 0}]}, "ground_state": {"method": "r²SCAN", "program": "dft", "energy_above_hull_meV_per_atom": 84}, "notes_on_the_results": {"notes": ["By their coarse meshes of k-points, the list's energies can be several meV off.", "Spins are opposed in half of the Mn–Mn pairs at 3.78 Å. The spins form (1 1 −1) layers 1.7 to 3.5 Å apart, two up and two down.", "This is the lowest state found from nine collinear starts. The list's distances and energies, per Mn, are from rougher runs with fewer k-points, on the structure relaxed from parallel spins. With the two compared states relaxed and with the full k-points, this state lies 4.5 meV per Mn below parallel spins. The list leaves out further states, from −1.0 up.", "In its magnetic order, a distortion strains the crystal by up to 0.2%, which is averaged out in the structure that is given.", "Without a U, the gap in r²SCAN of a compound with moments on an open d shell can be several times too narrow."]}}